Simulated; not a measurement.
{"formula": "Ag2RuBr4F2", "space_group": "C2/m", "property": "band gap", "method": {"name": "HSE06, without phonons or spin–orbit coupling", "program": "dft", "known_error": "In our one test on a magnet of a 4d or 5d metal HSE06's gap was about 2 eV wider than the measured one, and in 44 magnetic insulators of 3d metals it missed by 0.7 eV on average."}, "notes": ["Whether the gap is direct is judged in the zone of the magnetic cell, which is twice as large as the crystal's primitive cell and folds its bands.", "The remaining notes are on the crystal's structure and ground state.", "r²SCAN+rVV10 can choose the wrong magnetic order, or give one to a crystal that really has none."], "caution": "The crystal's structure or ground state is in some doubt; see the notes after the results.", "structure": {"cell": {"a": 9.799, "b": 7.372, "c": 5.397, "beta": 92.33}, "sites": [["Ag", "4i", 0.3629, 0, 1.129], ["Ru", "2a", 0, 0, 0], ["Br", "8j", 0.1239, 0.238, 0.2468], ["F", "4i", 0.1375, 0, 0.768]], "relaxed_in": "r²SCAN+rVV10", "starting_structure": "a calculated one from the Alexandria database"}, "values": {"band_gap_eV": 2.07, "gap_type": "direct", "least_direct_gap_eV": 2.07}, "ground_state": {"method": "r²SCAN+rVV10", "program": "dft", "energy_above_hull_meV_per_atom": 71, "band_gap_eV": 0.96, "magnetic_order": "antiferromagnetic"}, "notes_on_the_results": {"notes": ["The remaining notes are on the crystal's structure and ground state.", "The crystal's relaxation moved far from the starting structure.", "The ground state leaves out spin–orbit coupling, which is strong on Ru, and can change or remove the moments, and with them the order and any gap."]}, "run_times": {"this_property": ["HSE06 single point with band energies (18 atoms, 3×3×3 k-mesh, bands at 8 k-points, spin-polarised): 80 s on 16 vCPUs (Intel Xeon)."]}}